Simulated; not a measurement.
{"material": "amorphous Si₀.₇Ti₀.₃O₂ on GaN", "family": "amorphous insulators on GaN and silicon carbide", "design": {"channel": "GaN", "host": "Si", "guest": "Ti", "share": 0.3, "nitrogen": 0}, "what": "one periodic stack of amorphous Si₀.₇Ti₀.₃O₂ and GaN(0001), with two interfaces", "formula": "Ga120Ti12H18N120O89Si28", "method": "Quenched from the melt with the learned potential PET-MAD, and partly relaxed in r²SCAN with the channel's inner planes held. The barriers use this stack's line-up, HSE06 edges for the channel, and dielectric-dependent PBE0 edges for the vibrating glass. The channel is two mirrored halves, whose backs are capped with hydrogen and face each other across a gap.", "check_against_measurements": {"summary": "Barriers for holes were compared with 18 photoemission values from three groups, mostly of simple oxides on GaN. A change of insulator within one group's values was 0.63 eV off, against 1.03 eV for predicting no change, but among the metal oxides alone it was hardly better than predicting no change. Barriers for electrons failed the same check (1.6 eV off, no better than no change), and oxynitrides, the interface's own dipole and the other properties are unchecked.", "properties": {"barrier for holes": {"bar": "missed, with an error in a change of 0.63 eV, where 0.5 was allowed and predicting no change gives 1.03", "least_change_taken_as_resolved": "0.65 eV"}}, "failed": {"barrier for electrons": "an error in a change of 1.63 eV, against a bar of 0.50 and 1.60 for predicting no change"}}, "known_limit": "Against 12 measured cases on GaN and SiC, ten of this method's conduction edges were within about 0.8 eV, as often high as low. MgO's was about 3 eV too low, and that of an oxide of Al and Ti 1.5 eV too high. So a change in the barrier for electrons between insulators was no better than predicting none.", "caveats": ["By our own rule, a cell is partly crystallised if its cations' strongest Bragg peak is over half a perfect crystal's. Glassy ones have 0.15 to 0.4 of it, and some lie between.", "The hybrid's gaps of these glasses can miss those of real films by about 2 eV either way. Silica's is 9.9 eV against a measured 8.9 (Afanas'ev and Stesmans, 2000), and MgO's barriers on GaN are 2.3 eV for holes and 0.1 for electrons, against a measured 1.2 and 2.8 (Supardan and colleagues, 2019)."], "against_photoemission": "This very pair wasn't compared. In the check's SiO₂ on GaN, the barrier for holes is within 0.1 eV of the median of 2 series of measurements (whose values span 1.2 eV). This design may miss by another amount.", "quench_ps": 13.8, "partly_crystallised": false, "strongest_bragg_peak_of_the_cations": 0.243, "barriers_ev": {"electrons": 1.335, "holes": 2.722}, "r2scan_gap_at_one_k_point_ev": 1.974, "largest_force_left_ev_angstrom": 0.067, "structure_from_learned_potential": {"lattice_angstrom": [[9.567, 5.524, 0.0], [-9.567, 5.524, 0.0], [0.0, 0.0, 47.412]], "sites_fractional": [["Ga", 0.9987, 0.4961, 0.5938], ["Ga", 0.1588, 0.8329, 0.5923], ["Ga", 0.9982, 0.9985, 0.5891], ["Ga", 0.1645, 0.3329, 0.5913], ["Ga", 0.3292, 0.6734, 0.5921], ["Ga", 0.3314, 0.1673, 0.5887], ["Ga", 0.4951, 0.4984, 0.5911], ["Ga", 0.6688, 0.8321, 0.5917], ["Ga", 0.4935, 0.9983, 0.5932], ["Ga", 0.6624, 0.3323, 0.5917], ["Ga", 0.8327, 0.6667, 0.5927], ["Ga", 0.8281, 0.1616, 0.5915], ["N", 0.1581, 0.6649, 0.5783], ["N", 0.3292, 0.9969, 0.5781], ["N", 0.166, 0.1681, 0.5768], ["N", 0.3282, 0.5047, 0.5787], ["N", 0.5026, 0.8369, 0.5791], ["N", 0.4993, 0.3348, 0.5767], ["N", 0.6649, 0.6626, 0.5785], ["N", 0.831, 0.999, 0.5771], ["N", 0.6619, 0.1632, 0.5789], ["N", 0.8321, 0.498, 0.5799], ["N", 0.9945, 0.8301, 0.5771], ["N", 0.9955, 0.3291, 0.5787], ["Ga", 0.165, 0.6661, 0.5375], ["Ga", 0.3329, 0.9988, 0.537], ["Ga", 0.1667, 0.1672, 0.5363], ["Ga", 0.3326, 0.501, 0.5374], ["Ga", 0.5007, 0.8342, 0.5376], ["Ga", 0.5006, 0.3341, 0.5364], ["Ga", 0.667, 0.6661, 0.5373], ["Ga", 0.8327, 0.9999, 0.5366], ["Ga", 0.6657, 0.1658, 0.5375], ["Ga", 0.8337, 0.4999, 0.538], ["Ga", 0.9995, 0.8324, 0.5367], ["Ga", 0.9994, 0.333, 0.5374], ["N", 0.0, 0.5, 0.5235], ["N", 0.1667, 0.8333, 0.5235], ["N", 0.0, 0.0, 0.5235], ["N", 0.1667, 0.3333, 0.5235], ["N", 0.3333, 0.6667, 0.5235], ["N", 0.3333, 0.1667, 0.5235], ["N", 0.5, 0.5, 0.5235], ["N", 0.6667, 0.8333, 0.5235], ["N", 0.5, 0.0, 0.5235], ["N", 0.6667, 0.3333, 0.5235], ["N", 0.8333, 0.6667, 0.5235], ["N", 0.8333, 0.1667, 0.5235], ["Ga", 0.0, 0.5, 0.4822], ["Ga", 0.1667, 0.8333, 0.4822], ["Ga", 0.0, 0.0, 0.4822], ["Ga", 0.1667, 0.3333, 0.4822], ["Ga", 0.3333, 0.6667, 0.4822], ["Ga", 0.3333, 0.1667, 0.4822], ["Ga", 0.5, 0.5, 0.4822], ["Ga", 0.6667, 0.8333, 0.4822], ["Ga", 0.5, 0.0, 0.4822], ["Ga", 0.6667, 0.3333, 0.4822], ["Ga", 0.8333, 0.6667, 0.4822], ["Ga", 0.8333, 0.1667, 0.4822], ["N", 0.1667, 0.6667, 0.4687], ["N", 0.3333, 1.0, 0.4687], ["N", 0.1667, 0.1667, 0.4687], ["N", 0.3333, 0.5, 0.4687], ["N", 0.5, 0.8333, 0.4687], ["N", 0.5, 0.3333, 0.4687], ["N", 0.6667, 0.6667, 0.4687], ["N", 0.8333, 1.0, 0.4687], ["N", 0.6667, 0.1667, 0.4687], ["N", 0.8333, 0.5, 0.4687], ["N", 0.0, 0.8333, 0.4687], ["N", 1.0, 0.3333, 0.4687], ["Ga", 0.1667, 0.6667, 0.4275], ["Ga", 0.3333, 1.0, 0.4275], ["Ga", 0.1667, 0.1667, 0.4275], ["Ga", 0.3333, 0.5, 0.4275], ["Ga", 0.5, 0.8333, 0.4275], ["Ga", 0.5, 0.3333, 0.4275], ["Ga", 0.6667, 0.6667, 0.4275], ["Ga", 0.8333, 1.0, 0.4275], ["Ga", 0.6667, 0.1667, 0.4275], ["Ga", 0.8333, 0.5, 0.4275], ["Ga", 0.0, 0.8333, 0.4275], ["Ga", 1.0, 0.3333, 0.4275], ["N", 0.0, 0.5, 0.4139], ["N", 0.1667, 0.8333, 0.4139], ["N", 0.0, 0.0, 0.4139], ["N", 0.1667, 0.3333, 0.4139], ["N", 0.3333, 0.6667, 0.4139], ["N", 0.3333, 0.1667, 0.4139], ["N", 0.5, 0.5, 0.4139], ["N", 0.6667, 0.8333, 0.4139], ["N", 0.5, 0.0, 0.4139], ["N", 0.6667, 0.3333, 0.4139], ["N", 0.8333, 0.6667, 0.4139], ["N", 0.8333, 0.1667, 0.4139], ["Ga", 0.0, 0.5, 0.3727], ["Ga", 0.1667, 0.8333, 0.3727], ["Ga", 0.0, 0.0, 0.3727], ["Ga", 0.1667, 0.3333, 0.3727], ["Ga", 0.3333, 0.6667, 0.3727], ["Ga", 0.3333, 0.1667, 0.3727], ["Ga", 0.5, 0.5, 0.3727], ["Ga", 0.6667, 0.8333, 0.3727], ["Ga", 0.5, 0.0, 0.3727], ["Ga", 0.6667, 0.3333, 0.3727], ["Ga", 0.8333, 0.6667, 0.3727], ["Ga", 0.8333, 0.1667, 0.3727], ["N", 0.1667, 0.6667, 0.3592], ["N", 0.3333, 1.0, 0.3592], ["N", 0.1667, 0.1667, 0.3592], ["N", 0.3333, 0.5, 0.3592], ["N", 0.5, 0.8333, 0.3592], ["N", 0.5, 0.3333, 0.3592], ["N", 0.6667, 0.6667, 0.3592], ["N", 0.8333, 1.0, 0.3592], ["N", 0.6667, 0.1667, 0.3592], ["N", 0.8333, 0.5, 0.3592], ["N", 0.0, 0.8333, 0.3592], ["N", 1.0, 0.3333, 0.3592], ["H", 0.3333, 1.0, 0.3377], ["H", 0.1667, 0.1667, 0.3377], ["H", 0.3333, 0.5, 0.3377], ["H", 0.5, 0.8333, 0.3377], ["H", 0.6667, 0.6667, 0.3377], ["H", 0.6667, 0.1667, 0.3377], ["H", 0.8333, 0.5, 0.3377], ["H", 0.0, 0.8333, 0.3377], ["H", 1.0, 0.3333, 0.3377], ["Ga", 0.0016, 0.5046, 0.0029], ["Ga", 0.1669, 0.8432, 0.0005], ["Ga", 0.998, 0.0034, 0.0017], ["Ga", 0.1659, 0.3367, 0.0022], ["Ga", 0.3329, 0.6656, 0.0], ["Ga", 0.3295, 0.1722, 0.9998], ["Ga", 0.5036, 0.5102, 0.0001], ["Ga", 0.6721, 0.8337, 0.9999], ["Ga", 0.4934, 0.0024, 0.9976], ["Ga", 0.6706, 0.3377, 0.9991], ["Ga", 0.8357, 0.6678, 0.9994], ["Ga", 0.8297, 0.167, 1.0], ["N", 0.1695, 0.6743, 0.0132], ["N", 0.3343, 0.009, 0.0143], ["N", 0.1631, 0.1693, 0.0148], ["N", 0.3322, 0.5005, 0.0144], ["N", 0.501, 0.8355, 0.0112], ["N", 0.5019, 0.3394, 0.0116], ["N", 0.6732, 0.6699, 0.0145], ["N", 0.8339, 0.0046, 0.0151], ["N", 0.662, 0.1664, 0.0123], ["N", 0.8349, 0.502, 0.0149], ["N", 0.9975, 0.8369, 0.0136], ["N", 0.9979, 0.3351, 0.0138], ["Ga", 0.1676, 0.6684, 0.0548], ["Ga", 0.3342, 0.0016, 0.0547], ["Ga", 0.1663, 0.1665, 0.0554], ["Ga", 0.3337, 0.5002, 0.0552], ["Ga", 0.5009, 0.8345, 0.0536], ["Ga", 0.5006, 0.3343, 0.0538], ["Ga", 0.6683, 0.6674, 0.0549], ["Ga", 0.8335, 0.0006, 0.0552], ["Ga", 0.6655, 0.1663, 0.0539], ["Ga", 0.8328, 0.5002, 0.0552], ["Ga", 0.9991, 0.8333, 0.0547], ["Ga", 0.9991, 0.3326, 0.0551], ["N", 0.0, 0.5, 0.0683], ["N", 0.1667, 0.8333, 0.0683], ["N", 0.0, 0.0, 0.0683], ["N", 0.1667, 0.3333, 0.0683], ["N", 0.3333, 0.6667, 0.0683], ["N", 0.3333, 0.1667, 0.0683], ["N", 0.5, 0.5, 0.0683], ["N", 0.6667, 0.8333, 0.0683], ["N", 0.5, 0.0, 0.0683], ["N", 0.6667, 0.3333, 0.0683], ["N", 0.8333, 0.6667, 0.0683], ["N", 0.8333, 0.1667, 0.0683], ["Ga", 0.0, 0.5, 0.1096], ["Ga", 0.1667, 0.8333, 0.1096], ["Ga", 0.0, 0.0, 0.1096], ["Ga", 0.1667, 0.3333, 0.1096], ["Ga", 0.3333, 0.6667, 0.1096], ["Ga", 0.3333, 0.1667, 0.1096], ["Ga", 0.5, 0.5, 0.1096], ["Ga", 0.6667, 0.8333, 0.1096], ["Ga", 0.5, 0.0, 0.1096], ["Ga", 0.6667, 0.3333, 0.1096], ["Ga", 0.8333, 0.6667, 0.1096], ["Ga", 0.8333, 0.1667, 0.1096], ["N", 0.1667, 0.6667, 0.1231], ["N", 0.3333, 1.0, 0.1231], ["N", 0.1667, 0.1667, 0.1231], ["N", 0.3333, 0.5, 0.1231], ["N", 0.5, 0.8333, 0.1231], ["N", 0.5, 0.3333, 0.1231], ["N", 0.6667, 0.6667, 0.1231], ["N", 0.8333, 1.0, 0.1231], ["N", 0.6667, 0.1667, 0.1231], ["N", 0.8333, 0.5, 0.1231], ["N", 0.0, 0.8333, 0.1231], ["N", 1.0, 0.3333, 0.1231], ["Ga", 0.1667, 0.6667, 0.1643], ["Ga", 0.3333, 1.0, 0.1643], ["Ga", 0.1667, 0.1667, 0.1643], ["Ga", 0.3333, 0.5, 0.1643], ["Ga", 0.5, 0.8333, 0.1643], ["Ga", 0.5, 0.3333, 0.1643], ["Ga", 0.6667, 0.6667, 0.1643], ["Ga", 0.8333, 1.0, 0.1643], ["Ga", 0.6667, 0.1667, 0.1643], ["Ga", 0.8333, 0.5, 0.1643], ["Ga", 0.0, 0.8333, 0.1643], ["Ga", 1.0, 0.3333, 0.1643], ["N", 0.0, 0.5, 0.1778], ["N", 0.1667, 0.8333, 0.1778], ["N", 0.0, 0.0, 0.1778], ["N", 0.1667, 0.3333, 0.1778], ["N", 0.3333, 0.6667, 0.1778], ["N", 0.3333, 0.1667, 0.1778], ["N", 0.5, 0.5, 0.1778], ["N", 0.6667, 0.8333, 0.1778], ["N", 0.5, 0.0, 0.1778], ["N", 0.6667, 0.3333, 0.1778], ["N", 0.8333, 0.6667, 0.1778], ["N", 0.8333, 0.1667, 0.1778], ["Ga", 0.0, 0.5, 0.2191], ["Ga", 0.1667, 0.8333, 0.2191], ["Ga", 0.0, 0.0, 0.2191], ["Ga", 0.1667, 0.3333, 0.2191], ["Ga", 0.3333, 0.6667, 0.2191], ["Ga", 0.3333, 0.1667, 0.2191], ["Ga", 0.5, 0.5, 0.2191], ["Ga", 0.6667, 0.8333, 0.2191], ["Ga", 0.5, 0.0, 0.2191], ["Ga", 0.6667, 0.3333, 0.2191], ["Ga", 0.8333, 0.6667, 0.2191], ["Ga", 0.8333, 0.1667, 0.2191], ["N", 0.1667, 0.6667, 0.2326], ["N", 0.3333, 1.0, 0.2326], ["N", 0.1667, 0.1667, 0.2326], ["N", 0.3333, 0.5, 0.2326], ["N", 0.5, 0.8333, 0.2326], ["N", 0.5, 0.3333, 0.2326], ["N", 0.6667, 0.6667, 0.2326], ["N", 0.8333, 1.0, 0.2326], ["N", 0.6667, 0.1667, 0.2326], ["N", 0.8333, 0.5, 0.2326], ["N", 0.0, 0.8333, 0.2326], ["N", 1.0, 0.3333, 0.2326], ["H", 0.3333, 1.0, 0.2541], ["H", 0.1667, 0.1667, 0.2541], ["H", 0.3333, 0.5, 0.2541], ["H", 0.5, 0.8333, 0.2541], ["H", 0.6667, 0.6667, 0.2541], ["H", 0.6667, 0.1667, 0.2541], ["H", 0.8333, 0.5, 0.2541], ["H", 0.0, 0.8333, 0.2541], ["H", 1.0, 0.3333, 0.2541], ["Ti", 0.0416, 0.1368, 0.651], ["O", 0.1491, 0.8631, 0.6305], ["Ti", 0.4514, 0.6356, 0.9358], ["O", 0.7514, 0.6745, 0.8289], ["O", 0.6144, 0.6745, 0.675], ["O", 0.8318, 0.7882, 0.7791], ["O", 0.7499, 0.8609, 0.7324], ["O", 0.0947, 0.6493, 0.8823], ["O", 0.4457, 0.9919, 0.9601], ["O", 0.8745, 0.57, 0.7953], ["O", 0.2942, 0.2105, 0.9636], ["O", 0.6951, 0.9447, 0.6756], ["Si", 0.9258, 0.5458, 0.8847], ["O", 0.9991, 0.498, 0.9619], ["O", 0.412, 0.6268, 0.7124], ["Si", 0.3907, 0.1283, 0.8931], ["Ti", 0.853, 0.0218, 0.7129], ["Si", 0.8423, 0.0154, 0.9495], ["O", 0.3733, 0.801, 0.6822], ["Si", 0.3017, 0.9474, 0.9432], ["O", 0.7681, 0.3014, 0.7727], ["O", 0.2779, 0.3731, 0.8746], ["O", 0.8793, 0.4056, 0.8661], ["O", 0.1182, 0.4647, 0.7644], ["O", 0.0196, 0.0806, 0.7292], ["Si", 0.5127, 0.9772, 0.8695], ["O", 0.102, 0.6883, 0.6647], ["Si", 0.4347, 0.4242, 0.8869], ["O", 0.1995, 0.1487, 0.7727], ["O", 0.2593, 0.8177, 0.922], ["O", 0.2835, 0.1428, 0.7208], ["O", 0.6699, 0.4765, 0.7646], ["Si", 0.3155, 0.291, 0.7879], ["Si", 0.8032, 0.4603, 0.7694], ["O", 0.3723, 0.8214, 0.8725], ["O", 0.7856, 0.1685, 0.8215], ["Si", 0.5588, 0.5214, 0.7545], ["O", 0.6873, 0.1736, 0.6751], ["O", 0.2953, 0.6187, 0.9616], ["O", 0.5726, 0.7871, 0.9155], ["Si", 0.5034, 0.5679, 0.697], ["O", 0.3924, 0.4223, 0.6832], ["O", 0.3237, 0.7445, 0.6266], ["O", 0.4663, 0.026, 0.6338], ["Si", 0.0952, 0.366, 0.7914], ["O", 0.2774, 0.607, 0.9107], ["O", 0.0081, 0.221, 0.8658], ["Si", 0.1084, 0.5925, 0.7508], ["O", 0.9716, 0.2112, 0.7813], ["O", 0.5198, 0.6026, 0.9668], ["O", 0.0114, 0.464, 0.6315], ["Si", 0.1259, 0.2879, 0.8902], ["O", 0.2566, 0.9566, 0.6808], ["Si", 0.1527, 0.0734, 0.7419], ["O", 0.4014, 0.2591, 0.8118], ["O", 0.7166, 0.3651, 0.9616], ["Ti", 0.9198, 0.2949, 0.845], ["O", 0.8674, 0.6792, 0.6319], ["Ti", 0.1512, 0.8646, 0.7837], ["Ti", 0.3875, 0.1013, 0.829], ["Si", 0.0632, 0.5255, 0.6623], ["O", 0.4351, 0.4848, 0.9178], ["O", 0.884, 0.8796, 0.6732], ["O", 0.562, 0.5396, 0.8679], ["O", 0.6529, 0.9683, 0.8738], ["Ti", 0.6647, 0.1907, 0.7124], ["O", 0.756, 0.8011, 0.8771], ["O", 0.8271, 0.1427, 0.9617], ["Si", 0.16, 0.1953, 0.948], ["O", 0.1105, 0.914, 0.7501], ["O", 0.3018, 0.0712, 0.8633], ["O", 0.2028, 0.5283, 0.6746], ["O", 0.1514, 0.3354, 0.9606], ["Si", 0.7737, 0.1057, 0.6623], ["O", 0.2318, 0.3624, 0.8016], ["Si", 0.8522, 0.5021, 0.9501], ["O", 0.3116, 0.9811, 0.8007], ["Ti", 0.3327, 0.3297, 0.6506], ["O", 0.3052, 0.0658, 0.9217], ["O", 0.0259, 0.8213, 0.8123], ["O", 0.5862, 0.5396, 0.7214], ["O", 0.3591, 0.1888, 0.6276], ["O", 0.946, 0.4452, 0.6873], ["O", 0.8809, 0.5012, 0.917], ["Si", 0.4926, 0.1834, 0.6424], ["O", 0.1896, 0.6468, 0.7221], ["Si", 0.7249, 0.6563, 0.8626], ["O", 0.0414, 0.4125, 0.819], ["O", 0.8647, 0.6435, 0.9622], ["Si", 0.8688, 0.5112, 0.7053], ["O", 0.7718, 0.1202, 0.7292], ["O", 0.4632, 0.2957, 0.8911], ["O", 0.4542, 0.4662, 0.6284], ["Si", 0.2963, 0.6527, 0.6974], ["O", 0.7215, 0.3775, 0.7149], ["O", 0.8212, 0.1313, 0.6303], ["Ti", 0.7876, 0.1415, 0.784], ["O", 0.0103, 0.0574, 0.9601], ["O", 0.4098, 0.3942, 0.7633], ["Si", 0.2524, 0.726, 0.8954], ["Si", 0.723, 0.8214, 0.6614], ["O", 0.4618, 0.2133, 0.6748], ["O", 0.0693, 0.3704, 0.9104], ["Si", 0.3591, 0.0922, 0.6982], ["Ti", 0.1388, 0.4844, 0.9405], ["O", 0.1577, 0.7103, 0.7745], ["O", 0.9341, 0.5362, 0.7425], ["O", 0.9225, 0.1573, 0.6794], ["O", 0.8378, 0.6179, 0.8747], ["O", 0.1814, 0.1633, 0.6707], ["Ti", 0.9849, 0.7777, 0.658], ["O", 0.172, 0.8988, 0.9644], ["O", 0.887, 0.6501, 0.692], ["O", 0.8297, 0.0006, 0.9155], ["O", 0.5168, 0.0539, 0.8398], ["O", 0.6367, 0.3047, 0.6299], ["Si", 0.714, 0.8187, 0.7655], ["Si", 0.7031, 0.8884, 0.8955], ["O", 0.7466, 0.8677, 0.9643], ["O", 0.5084, 0.0806, 0.8933], ["O", 0.007, 0.9999, 0.6271], ["O", 0.695, 0.8209, 0.6288], ["O", 0.5748, 0.6643, 0.7681], ["Ti", 0.2942, 0.846, 0.6524], ["Si", 0.865, 0.71, 0.8044], ["O", 0.145, 0.1906, 0.9141], ["O", 0.4808, 0.0853, 0.718], ["O", 0.1649, 0.3035, 0.6305], ["O", 0.7069, 0.9485, 0.7804]]}, "structure_after_r2scan": {"lattice_angstrom": [[9.567, 5.524, 0.0], [-9.567, 5.524, 0.0], [0.0, 0.0, 47.412]], "sites_fractional": [["Ga", 0.0007, 0.4949, 0.594], ["Ga", 0.1597, 0.8317, 0.5929], ["Ga", 0.9996, 0.999, 0.5889], ["Ga", 0.1671, 0.3332, 0.591], ["Ga", 0.3306, 0.6724, 0.5921], ["Ga", 0.3341, 0.1669, 0.5889], ["Ga", 0.4976, 0.4982, 0.5908], ["Ga", 0.6702, 0.8307, 0.5917], ["Ga", 0.4951, 0.9971, 0.5931], ["Ga", 0.6646, 0.331, 0.5918], ["Ga", 0.8338, 0.6646, 0.5926], ["Ga", 0.8294, 0.1602, 0.5918], ["N", 0.1595, 0.6644, 0.5786], ["N", 0.33, 0.9958, 0.5784], ["N", 0.1689, 0.1684, 0.5769], ["N", 0.3306, 0.5044, 0.5787], ["N", 0.5039, 0.8358, 0.5792], ["N", 0.5015, 0.334, 0.5767], ["N", 0.6671, 0.6624, 0.5784], ["N", 0.8317, 0.9981, 0.5772], ["N", 0.6636, 0.162, 0.5789], ["N", 0.8342, 0.4965, 0.5799], ["N", 0.996, 0.8301, 0.5775], ["N", 0.9971, 0.328, 0.5789], ["Ga", 0.165, 0.6662, 0.5376], ["Ga", 0.3328, 0.9986, 0.5372], ["Ga", 0.1672, 0.1673, 0.5363], ["Ga", 0.3329, 0.501, 0.5373], ["Ga", 0.5009, 0.8342, 0.5376], ["Ga", 0.5009, 0.334, 0.5364], ["Ga", 0.6673, 0.6662, 0.5372], ["Ga", 0.8327, 0.9999, 0.5367], ["Ga", 0.666, 0.1656, 0.5375], ["Ga", 0.8339, 0.4997, 0.538], ["Ga", 0.9996, 0.8323, 0.5368], ["Ga", 0.9994, 0.3328, 0.5375], ["N", 0.0, 0.5, 0.5235], ["N", 0.1667, 0.8333, 0.5235], ["N", 0.0, 0.0, 0.5235], ["N", 0.1667, 0.3333, 0.5235], ["N", 0.3333, 0.6667, 0.5235], ["N", 0.3333, 0.1667, 0.5235], ["N", 0.5, 0.5, 0.5235], ["N", 0.6667, 0.8333, 0.5235], ["N", 0.5, 0.0, 0.5235], ["N", 0.6667, 0.3333, 0.5235], ["N", 0.8333, 0.6667, 0.5235], ["N", 0.8333, 0.1667, 0.5235], ["Ga", 0.0, 0.5, 0.4822], ["Ga", 0.1667, 0.8333, 0.4822], ["Ga", 0.0, 0.0, 0.4822], ["Ga", 0.1667, 0.3333, 0.4822], ["Ga", 0.3333, 0.6667, 0.4822], ["Ga", 0.3333, 0.1667, 0.4822], ["Ga", 0.5, 0.5, 0.4822], ["Ga", 0.6667, 0.8333, 0.4822], ["Ga", 0.5, 0.0, 0.4822], ["Ga", 0.6667, 0.3333, 0.4822], ["Ga", 0.8333, 0.6667, 0.4822], ["Ga", 0.8333, 0.1667, 0.4822], ["N", 0.1667, 0.6667, 0.4687], ["N", 0.3333, 1.0, 0.4687], ["N", 0.1667, 0.1667, 0.4687], ["N", 0.3333, 0.5, 0.4687], ["N", 0.5, 0.8333, 0.4687], ["N", 0.5, 0.3333, 0.4687], ["N", 0.6667, 0.6667, 0.4687], ["N", 0.8333, 1.0, 0.4687], ["N", 0.6667, 0.1667, 0.4687], ["N", 0.8333, 0.5, 0.4687], ["N", 0.0, 0.8333, 0.4687], ["N", 1.0, 0.3333, 0.4687], ["Ga", 0.1667, 0.6667, 0.4275], ["Ga", 0.3333, 1.0, 0.4275], ["Ga", 0.1667, 0.1667, 0.4275], ["Ga", 0.3333, 0.5, 0.4275], ["Ga", 0.5, 0.8333, 0.4275], ["Ga", 0.5, 0.3333, 0.4275], ["Ga", 0.6667, 0.6667, 0.4275], ["Ga", 0.8333, 1.0, 0.4275], ["Ga", 0.6667, 0.1667, 0.4275], ["Ga", 0.8333, 0.5, 0.4275], ["Ga", 0.0, 0.8333, 0.4275], ["Ga", 1.0, 0.3333, 0.4275], ["N", 0.0, 0.5, 0.4139], ["N", 0.1667, 0.8333, 0.4139], ["N", 0.0, 0.0, 0.4139], ["N", 0.1667, 0.3333, 0.4139], ["N", 0.3333, 0.6667, 0.4139], ["N", 0.3333, 0.1667, 0.4139], ["N", 0.5, 0.5, 0.4139], ["N", 0.6667, 0.8333, 0.4139], ["N", 0.5, 0.0, 0.4139], ["N", 0.6667, 0.3333, 0.4139], ["N", 0.8333, 0.6667, 0.4139], ["N", 0.8333, 0.1667, 0.4139], ["Ga", 0.0, 0.5, 0.3727], ["Ga", 0.1667, 0.8333, 0.3727], ["Ga", 0.0, 0.0, 0.3727], ["Ga", 0.1667, 0.3333, 0.3727], ["Ga", 0.3333, 0.6667, 0.3727], ["Ga", 0.3333, 0.1667, 0.3727], ["Ga", 0.5, 0.5, 0.3727], ["Ga", 0.6667, 0.8333, 0.3727], ["Ga", 0.5, 0.0, 0.3727], ["Ga", 0.6667, 0.3333, 0.3727], ["Ga", 0.8333, 0.6667, 0.3727], ["Ga", 0.8333, 0.1667, 0.3727], ["N", 0.1667, 0.6667, 0.3592], ["N", 0.3333, 1.0, 0.3592], ["N", 0.1667, 0.1667, 0.3592], ["N", 0.3333, 0.5, 0.3592], ["N", 0.5, 0.8333, 0.3592], ["N", 0.5, 0.3333, 0.3592], ["N", 0.6667, 0.6667, 0.3592], ["N", 0.8333, 1.0, 0.3592], ["N", 0.6667, 0.1667, 0.3592], ["N", 0.8333, 0.5, 0.3592], ["N", 0.0, 0.8333, 0.3592], ["N", 1.0, 0.3333, 0.3592], ["H", 0.3333, 1.0, 0.3377], ["H", 0.1667, 0.1667, 0.3377], ["H", 0.3333, 0.5, 0.3377], ["H", 0.5, 0.8333, 0.3377], ["H", 0.6667, 0.6667, 0.3377], ["H", 0.6667, 0.1667, 0.3377], ["H", 0.8333, 0.5, 0.3377], ["H", 0.0, 0.8333, 0.3377], ["H", 1.0, 0.3333, 0.3377], ["Ga", 0.0023, 0.5038, 0.0027], ["Ga", 0.1674, 0.8417, 0.0002], ["Ga", 0.9985, 0.0024, 0.0019], ["Ga", 0.1664, 0.3354, 0.0023], ["Ga", 0.3334, 0.664, 0.9997], ["Ga", 0.3309, 0.1717, 0.0], ["Ga", 0.5043, 0.5097, 0.0004], ["Ga", 0.6727, 0.8326, 0.9998], ["Ga", 0.493, 0.9992, 0.9974], ["Ga", 0.671, 0.3363, 0.9987], ["Ga", 0.8361, 0.6662, 0.999], ["Ga", 0.8301, 0.1658, 0.9996], ["N", 0.1701, 0.673, 0.013], ["N", 0.3346, 0.0077, 0.014], ["N", 0.164, 0.1685, 0.0147], ["N", 0.3324, 0.4994, 0.0145], ["N", 0.5015, 0.8336, 0.0112], ["N", 0.5031, 0.3388, 0.0116], ["N", 0.6745, 0.6695, 0.0144], ["N", 0.8347, 0.0042, 0.015], ["N", 0.6622, 0.1647, 0.012], ["N", 0.8355, 0.5007, 0.0147], ["N", 0.9983, 0.8357, 0.0133], ["N", 0.9985, 0.3342, 0.0135], ["Ga", 0.1677, 0.6682, 0.0547], ["Ga", 0.3342, 0.0014, 0.0546], ["Ga", 0.1664, 0.1665, 0.0555], ["Ga", 0.3336, 0.5002, 0.0553], ["Ga", 0.5007, 0.834, 0.0536], ["Ga", 0.5009, 0.3343, 0.0539], ["Ga", 0.6686, 0.6675, 0.0549], ["Ga", 0.8335, 0.0006, 0.0552], ["Ga", 0.6655, 0.166, 0.0538], ["Ga", 0.8329, 0.5002, 0.0551], ["Ga", 0.9991, 0.833, 0.0546], ["Ga", 0.9991, 0.3326, 0.055], ["N", 0.0, 0.5, 0.0683], ["N", 0.1667, 0.8333, 0.0683], ["N", 0.0, 0.0, 0.0683], ["N", 0.1667, 0.3333, 0.0683], ["N", 0.3333, 0.6667, 0.0683], ["N", 0.3333, 0.1667, 0.0683], ["N", 0.5, 0.5, 0.0683], ["N", 0.6667, 0.8333, 0.0683], ["N", 0.5, 0.0, 0.0683], ["N", 0.6667, 0.3333, 0.0683], ["N", 0.8333, 0.6667, 0.0683], ["N", 0.8333, 0.1667, 0.0683], ["Ga", 0.0, 0.5, 0.1096], ["Ga", 0.1667, 0.8333, 0.1096], ["Ga", 0.0, 0.0, 0.1096], ["Ga", 0.1667, 0.3333, 0.1096], ["Ga", 0.3333, 0.6667, 0.1096], ["Ga", 0.3333, 0.1667, 0.1096], ["Ga", 0.5, 0.5, 0.1096], ["Ga", 0.6667, 0.8333, 0.1096], ["Ga", 0.5, 0.0, 0.1096], ["Ga", 0.6667, 0.3333, 0.1096], ["Ga", 0.8333, 0.6667, 0.1096], ["Ga", 0.8333, 0.1667, 0.1096], ["N", 0.1667, 0.6667, 0.1231], ["N", 0.3333, 1.0, 0.1231], ["N", 0.1667, 0.1667, 0.1231], ["N", 0.3333, 0.5, 0.1231], ["N", 0.5, 0.8333, 0.1231], ["N", 0.5, 0.3333, 0.1231], ["N", 0.6667, 0.6667, 0.1231], ["N", 0.8333, 1.0, 0.1231], ["N", 0.6667, 0.1667, 0.1231], ["N", 0.8333, 0.5, 0.1231], ["N", 0.0, 0.8333, 0.1231], ["N", 1.0, 0.3333, 0.1231], ["Ga", 0.1667, 0.6667, 0.1643], ["Ga", 0.3333, 1.0, 0.1643], ["Ga", 0.1667, 0.1667, 0.1643], ["Ga", 0.3333, 0.5, 0.1643], ["Ga", 0.5, 0.8333, 0.1643], ["Ga", 0.5, 0.3333, 0.1643], ["Ga", 0.6667, 0.6667, 0.1643], ["Ga", 0.8333, 1.0, 0.1643], ["Ga", 0.6667, 0.1667, 0.1643], ["Ga", 0.8333, 0.5, 0.1643], ["Ga", 0.0, 0.8333, 0.1643], ["Ga", 1.0, 0.3333, 0.1643], ["N", 0.0, 0.5, 0.1778], ["N", 0.1667, 0.8333, 0.1778], ["N", 0.0, 0.0, 0.1778], ["N", 0.1667, 0.3333, 0.1778], ["N", 0.3333, 0.6667, 0.1778], ["N", 0.3333, 0.1667, 0.1778], ["N", 0.5, 0.5, 0.1778], ["N", 0.6667, 0.8333, 0.1778], ["N", 0.5, 0.0, 0.1778], ["N", 0.6667, 0.3333, 0.1778], ["N", 0.8333, 0.6667, 0.1778], ["N", 0.8333, 0.1667, 0.1778], ["Ga", 0.0, 0.5, 0.2191], ["Ga", 0.1667, 0.8333, 0.2191], ["Ga", 0.0, 0.0, 0.2191], ["Ga", 0.1667, 0.3333, 0.2191], ["Ga", 0.3333, 0.6667, 0.2191], ["Ga", 0.3333, 0.1667, 0.2191], ["Ga", 0.5, 0.5, 0.2191], ["Ga", 0.6667, 0.8333, 0.2191], ["Ga", 0.5, 0.0, 0.2191], ["Ga", 0.6667, 0.3333, 0.2191], ["Ga", 0.8333, 0.6667, 0.2191], ["Ga", 0.8333, 0.1667, 0.2191], ["N", 0.1667, 0.6667, 0.2326], ["N", 0.3333, 1.0, 0.2326], ["N", 0.1667, 0.1667, 0.2326], ["N", 0.3333, 0.5, 0.2326], ["N", 0.5, 0.8333, 0.2326], ["N", 0.5, 0.3333, 0.2326], ["N", 0.6667, 0.6667, 0.2326], ["N", 0.8333, 1.0, 0.2326], ["N", 0.6667, 0.1667, 0.2326], ["N", 0.8333, 0.5, 0.2326], ["N", 0.0, 0.8333, 0.2326], ["N", 1.0, 0.3333, 0.2326], ["H", 0.3333, 1.0, 0.2541], ["H", 0.1667, 0.1667, 0.2541], ["H", 0.3333, 0.5, 0.2541], ["H", 0.5, 0.8333, 0.2541], ["H", 0.6667, 0.6667, 0.2541], ["H", 0.6667, 0.1667, 0.2541], ["H", 0.8333, 0.5, 0.2541], ["H", 0.0, 0.8333, 0.2541], ["H", 1.0, 0.3333, 0.2541], ["Ti", 0.0536, 0.1476, 0.6508], ["O", 0.1449, 0.8539, 0.6314], ["Ti", 0.4551, 0.6296, 0.9352], ["O", 0.7583, 0.6768, 0.8284], ["O", 0.6167, 0.6697, 0.675], ["O", 0.8419, 0.7808, 0.7779], ["O", 0.7575, 0.8536, 0.7318], ["O", 0.0997, 0.6348, 0.8815], ["O", 0.4437, 0.9776, 0.9599], ["O", 0.88, 0.5645, 0.7961], ["O", 0.2951, 0.2013, 0.9633], ["O", 0.7069, 0.9402, 0.6763], ["Si", 0.93, 0.5362, 0.8839], ["O", 0.9997, 0.4953, 0.9616], ["O", 0.4166, 0.6191, 0.7128], ["Si", 0.3961, 0.1193, 0.8928], ["Ti", 0.8598, 0.0193, 0.7139], ["Si", 0.8448, 0.0133, 0.9494], ["O", 0.3764, 0.7926, 0.6823], ["Si", 0.3014, 0.9359, 0.9426], ["O", 0.7791, 0.2959, 0.7743], ["O", 0.2879, 0.37, 0.875], ["O", 0.8804, 0.3924, 0.8665], ["O", 0.1242, 0.4575, 0.765], ["O", 0.0279, 0.0763, 0.7294], ["Si", 0.5173, 0.9679, 0.8691], ["O", 0.1068, 0.6818, 0.666], ["Si", 0.4449, 0.4185, 0.8869], ["O", 0.2077, 0.1408, 0.7727], ["O", 0.2588, 0.8078, 0.9209], ["O", 0.2918, 0.1415, 0.7205], ["O", 0.6754, 0.4663, 0.7649], ["Si", 0.3228, 0.2839, 0.7881], ["Si", 0.8099, 0.453, 0.7704], ["O", 0.3767, 0.8119, 0.8718], ["O", 0.7939, 0.1559, 0.8221], ["Si", 0.5665, 0.5142, 0.7548], ["O", 0.6921, 0.1644, 0.6763], ["O", 0.2955, 0.6144, 0.9612], ["O", 0.5768, 0.782, 0.9154], ["Si", 0.5102, 0.5626, 0.6975], ["O", 0.4023, 0.4164, 0.6836], ["O", 0.3237, 0.7383, 0.627], ["O", 0.4668, 0.0211, 0.6336], ["Si", 0.1014, 0.3582, 0.7919], ["O", 0.2857, 0.6005, 0.9105], ["O", 0.0187, 0.2138, 0.8658], ["Si", 0.1141, 0.5848, 0.7513], ["O", 0.9798, 0.2033, 0.7812], ["O", 0.5212, 0.6004, 0.967], ["O", 0.0153, 0.4624, 0.6318], ["Si", 0.1351, 0.2851, 0.8903], ["O", 0.2665, 0.954, 0.6812], ["Si", 0.1614, 0.0682, 0.7417], ["O", 0.4091, 0.2522, 0.8119], ["O", 0.7177, 0.3604, 0.9612], ["Ti", 0.9259, 0.2846, 0.8454], ["O", 0.864, 0.6671, 0.6317], ["Ti", 0.1584, 0.86, 0.7832], ["Ti", 0.3925, 0.0928, 0.8289], ["Si", 0.0678, 0.5195, 0.6628], ["O", 0.4497, 0.4821, 0.9178], ["O", 0.8875, 0.8629, 0.6719], ["O", 0.5714, 0.5309, 0.8672], ["O", 0.6575, 0.9583, 0.8731], ["Ti", 0.6695, 0.1813, 0.7135], ["O", 0.7629, 0.7924, 0.8781], ["O", 0.8317, 0.1423, 0.9612], ["Si", 0.1625, 0.1911, 0.9482], ["O", 0.1208, 0.9086, 0.7489], ["O", 0.3063, 0.0608, 0.8632], ["O", 0.2067, 0.5199, 0.675], ["O", 0.1554, 0.3319, 0.9606], ["Si", 0.781, 0.1007, 0.6628], ["O", 0.2379, 0.3537, 0.8018], ["Si", 0.8526, 0.4984, 0.9496], ["O", 0.3195, 0.9746, 0.8002], ["Ti", 0.3429, 0.3336, 0.6501], ["O", 0.3098, 0.0573, 0.9214], ["O", 0.0337, 0.8185, 0.8119], ["O", 0.5944, 0.5349, 0.7217], ["O", 0.3662, 0.1901, 0.6279], ["O", 0.9499, 0.4359, 0.6876], ["O", 0.8821, 0.4987, 0.9164], ["Si", 0.4971, 0.1791, 0.6425], ["O", 0.1935, 0.6374, 0.7224], ["Si", 0.7331, 0.6511, 0.862], ["O", 0.0469, 0.4034, 0.8195], ["O", 0.8613, 0.6381, 0.9617], ["Si", 0.873, 0.5003, 0.7062], ["O", 0.779, 0.1146, 0.7306], ["O", 0.4692, 0.2869, 0.8907], ["O", 0.4655, 0.4705, 0.6283], ["Si", 0.3011, 0.645, 0.6977], ["O", 0.7264, 0.3671, 0.7161], ["O", 0.8258, 0.1327, 0.6308], ["Ti", 0.7963, 0.1334, 0.7845], ["O", 0.0119, 0.0541, 0.96], ["O", 0.4165, 0.388, 0.7634], ["Si", 0.2573, 0.7163, 0.8948], ["Si", 0.7281, 0.8144, 0.6612], ["O", 0.4725, 0.2075, 0.6753], ["O", 0.0773, 0.3682, 0.91], ["Si", 0.3688, 0.089, 0.6986], ["Ti", 0.1404, 0.4805, 0.9406], ["O", 0.1629, 0.7037, 0.7747], ["O", 0.9396, 0.5278, 0.7432], ["O", 0.9295, 0.1531, 0.6801], ["O", 0.8488, 0.6123, 0.8722], ["O", 0.1925, 0.1665, 0.6699], ["Ti", 0.9799, 0.7604, 0.6584], ["O", 0.1703, 0.8855, 0.9634], ["O", 0.8873, 0.6371, 0.6928], ["O", 0.8333, 0.997, 0.9154], ["O", 0.5224, 0.0454, 0.8394], ["O", 0.6412, 0.2995, 0.6299], ["Si", 0.7229, 0.8115, 0.765], ["Si", 0.7085, 0.8813, 0.8955], ["O", 0.7468, 0.8666, 0.9642], ["O", 0.5132, 0.0706, 0.8931], ["O", 0.0092, 0.0111, 0.6267], ["O", 0.6972, 0.8189, 0.6289], ["O", 0.5838, 0.6578, 0.7683], ["Ti", 0.2951, 0.8396, 0.6529], ["Si", 0.8729, 0.7066, 0.8043], ["O", 0.1516, 0.1872, 0.9143], ["O", 0.4856, 0.0776, 0.7192], ["O", 0.1762, 0.312, 0.6303], ["O", 0.7175, 0.9409, 0.7802]]}, "definitions": "The barrier for holes is the channel's valence edge less the insulator's, and that for electrons is the insulator's conduction edge less the channel's. By our own rule, the glass's valence edge passes over one filled level for every 20 anions, which in oxides usually puts it 0.2 to 0.7 eV under the highest, and with nitrogen can put it further. Its conduction edge passes over up to as many empty levels that are spread over fewer than ten atoms.", "run_times": ["r²SCAN and HSE06 on the channel's crystal (4 atoms): 11 s on 16 vCPUs (Intel Xeon).", "melt, quench and vibrations of the glass with PET-MAD, 6 runs (111 atoms): 951 to 2,157 s each on 4 vCPUs (AMD EPYC, Intel Xeon).", "r²SCAN relaxation of the glass in the DFT code, 6 runs (111 atoms): 108 to 285 s each on 16 vCPUs (AMD EPYC).", "levels of the glass in the DFT code, once with HSE06 and twice with dielectric-dependent PBE0, 6 runs (111 atoms): 272 to 908 s each on 16 vCPUs (AMD EPYC, Intel Xeon).", "melt and quench of the insulator on the channel with PET-MAD, 10 runs (297 atoms): 1,196 to 1,668 s each on 16 vCPUs (AMD EPYC).", "r²SCAN relaxation of the stack in the DFT code, 10 runs (387 atoms): 305 to 554 s each on 16 vCPUs (AMD EPYC)."]}